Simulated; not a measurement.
{"formula": "Lu4Ir7Ge6", "space_group": "Im-3m", "property": "phonon-limited electrical resistivity", "method": {"name": "Harmonic phonons and their coupling to the electrons by linear response in PBEsol, with spin–orbit coupling, and then the Boltzmann equation, whose result our own script scales to the converged plasma energy", "program": "dft", "known_error": "In our tests on 16 heavy metals it gave 0.6 to 1.3 times the measured resistivities, and typically 0.85 times."}, "notes": ["The mesh of phonons stands for a supercell 14 Å wide. The electrons' smearing of 0.4 eV, with which the phonons were calculated, can hide a weak charge-density wave. For the sums over the Fermi surface, the phonons and their coupling were interpolated onto a much denser mesh.", "The wire is a square one along an edge of the cubic cell, whose walls scatter every electron diffusely. Wires in other directions may differ: in our two tests on cubic metals, they gave up to 7% more in NiAl, and about twice as much in ReO₃.", "In our tests on 19 superconductors, which were without spin–orbit coupling, λ in PBEsol missed the value inferred from experiment by a factor of 1.4 on average.", "It's in PBEsol since we don't run r²SCAN's linear response with spin–orbit coupling."], "caution": "Some of these results are doubtful; see the notes after them.", "values": {"resistivity_300K_microohm_cm": 50, "resistivity_rise_300K_percent_per_K": 0.36, "resistivity_77K_microohm_cm": 8.1, "resistivity_of_8nm_wire_along_best_of_three_axes_300K_microohm_cm": 72, "current_weighted_mean_free_path_300K_nm": 5.8, "drude_lifetime_300K_fs": 15, "electronic_thermal_conductivity_by_wiedemann_franz_300K_W_per_m_K": 15, "plasma_energy_eV": 2.5, "root_mean_square_fermi_speed_1e6_m_per_s": 0.33, "states_of_both_spins_at_fermi_level_per_eV_per_atom": 0.37, "electron_phonon_coupling_lambda": 0.25, "transport_electron_phonon_coupling": 0.28, "phonon_energy_below_which_half_of_the_transport_coupling_lies_meV": 16, "phonon_energy_below_which_half_of_the_resistivity_at_77K_lies_meV": 15}, "structure": {"cell": {"a": 8.272}, "sites": [["Lu", "8c", 0.25, 0.25, 0.25], ["Ir", "2a", 0, 0, 0], ["Ir", "12d", 0.25, 0, 0.5], ["Ge", "12e", 0.3166, 0, 0]], "relaxed_in": "r²SCAN", "starting_structure": "a calculated one from the Open Quantum Materials Database"}, "ground_state": {"method": "r²SCAN", "program": "dft", "energy_above_hull_meV_per_atom": 0, "magnetic_order": "none"}, "notes_on_the_results": {"notes": ["The values aren't for the structure given, but for the one to which it relaxes again in PBEsol without spin–orbit coupling, where its volume is 1.6% smaller.", "In μΩ cm, the resistivity is 1207 times the transport coupling, λ_tr, over the square of the plasma energy in eV, times 0.96 for how fully 300 K excites the phonons, and times 1.00 for the rest: the current favours the states that scatter least, and the bands change within kT of the Fermi level. The rise with temperature and the value at 77 K are by Ziman's formula, which at 77 K lay 10 to 80% above the full Boltzmann equation in our tests.", "The mean free path isn't scaled to the converged plasma energy, and its convergence with the mesh for the Fermi surface wasn't checked. With an eighth of the points on the mesh for the Fermi surface, the resistivity comes out 1% lower, and the wire's differs by 1%. The full mesh's density of states is within 3% of the converged one. The phonons' own mesh wasn't refined."]}, "run_times": {"this_property": ["PBEsol single point, 2 runs (17 atoms): 10 s (32 k-points) and 13 s (7×7×7 k-mesh) on 4 vCPUs (Intel Xeon).", "PBEsol relaxation (17 atoms, 6×6×6 k-mesh, 5 steps): 27 s on 4 vCPUs (Intel Xeon).", "PBEsol+SOC DFPT electron–phonon coupling with its ground state, Boltzmann resistivity and Eliashberg equations (17 atoms, 4×4×4 k-mesh, 2×2×2 q-mesh, 12×12×12 fine k- and q-mesh): 98 min on 60 vCPUs (AMD EPYC).", "Together these used 98 vCPU-hours."]}}